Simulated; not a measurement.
{"formula": "Mg2Cr3TiS8", "space_group": "R-3m", "property": "lattice thermal conductivity", "of": {"temperature_K": 300}, "method": {"name": "the phonons' Boltzmann equation with three-phonon, four-phonon and isotope scattering but none by spins, and wave-like tunnelling between branches, on forces from r²SCAN", "program": "The DFT code, phono3py 4.13 and FourPhonon 1.3, with our own scripts for the force constants", "known_error": "In our test of r²SCAN near 300 K on 44 crystals that are bonded in three dimensions, it lay typically 13% above single crystals' measured values and 50% above polycrystals', and one in ten was off by a factor of 2. None of those was a metal or a magnet, or held hydrogen."}, "notes": ["The conductivity is a mean over directions, for the perfect lattice as it is at 0 K, whether or not that survives to this temperature.", "The force constants were fitted to the forces in 86 randomly displaced supercells, with Born charges found by perturbation theory with PBEsol+U, on the crystal as relaxed in that, with a U of 2.8 eV on Cr and 4 eV on Ti.", "The forces are those of the ferromagnetic state that was calculated, at 0 K. Heat that the spins carry is left out, and so is their scattering of phonons. That scattering would lower the lattice's part, above all where the spins are disordered. In our test at 300 K, MnF₂, MnO and MnTe, and NiO and Fe₂O₃ with a U, came out at 0.7 to 1.4 times their measured conductivities, but Cr₂O₃ at 3.4 times.", "The strongest bonds set the cubic forces' share, which says little of a loosely held atom.", "The carriers' medians are weighted by the heat that each mode carries, and that of the free path needn't be the product of the other two. These medians follow whichever modes still carry the heat, so more scattering can raise them.", "Branches are counted from the lowest at each wavevector.", "The phonons' mesh has 729 wavevectors, and a listed mode's share of the heat is that of all its equivalent wavevectors together. The modes nearest Γ also stand for the longer waves that the mesh misses, so their shares, and those of the lowest frequencies, depend on the mesh.", "Tunnelling between branches is in the conductivity, and is left out of the shares of the heat and of the medians.", "The crystal is taken as perfectly ordered, and any mixing of its elements on one kind of site, as in a solid solution, would usually lower the conductivity, and greatly if their masses differ widely.", "An element's sites are numbered in the order in which the structure lists them.", "The heat capacity and the diffusivity too are the vibrations' alone.", "Wavevectors q are in the reciprocal axes of the conventional cell.", "The remaining notes are on the crystal's structure and ground state.", "r²SCAN can choose the wrong magnetic order, or give one to a crystal that really has none."], "caution": "The crystal's structure or ground state is in some doubt; see the notes after the results.", "values": {"conductivity_W_per_m_K": 13, "conductivity_by_axis_W_per_m_K": {"a": 13, "b": 13, "c": 13}, "isotopically_pure_conductivity_W_per_m_K": 13, "conductivity_in_100_nm_grains_W_per_m_K": 6.2, "conductivity_by_axis_within_one_100_nm_grain_W_per_m_K": {"a": 6.3, "b": 6.3, "c": 5.9}, "frequency_below_which_heat_is_carried_in_100_nm_grains_cm-1": {"50%": 79, "90%": 209}, "percent_of_heat_by_the_lowest_three_branches_in_100_nm_grains": 68, "lattice_thermal_diffusivity_mm2_per_s": 6.8, "isochoric_heat_capacity_MJ_per_m3_K": 1.9, "heat_carriers": {"median_free_path_nm": 120, "median_speed_km_per_s": 3.4, "median_lifetime_ps": 30, "percent_of_heat_capacity_that_carries_half_the_heat": 0.74}, "frequency_below_which_heat_is_carried_cm-1": {"50%": 58, "90%": 142}, "percent_of_heat_by_frequency_cm-1": {"0 to 25": 7, "25 to 50": 33, "50 to 75": 28, "75 to 100": 15, "100 to 125": 5, "125 to 150": 3, "150 to 175": 2, "175 to 200": 2, "200 to 225": 1, "over 225": 4}, "percent_of_heat_by_branch": {"1": 21, "2": 33, "3": 30, "4": 1, "5": 2, "6": 1, "7 to 42": 11}, "modes_that_carry_the_most_heat": [{"branch": 3, "at": "q = (1/9, 0, 0)", "equivalent_wavevectors": 6, "frequency_cm-1": 39, "speed_km_per_s": 6.6, "lifetime_ps": 120, "percent_of_heat": 8.7}, {"branch": 2, "at": "q = (1/9, 0, 0)", "equivalent_wavevectors": 6, "frequency_cm-1": 20, "speed_km_per_s": 3.5, "lifetime_ps": 170, "percent_of_heat": 3.5}, {"branch": 3, "at": "q = (0, 0, 1/3)", "equivalent_wavevectors": 2, "frequency_cm-1": 43, "speed_km_per_s": 6.7, "lifetime_ps": 100, "percent_of_heat": 3.3}, {"branch": 2, "at": "q = (1/9, 0, 1/3)", "equivalent_wavevectors": 6, "frequency_cm-1": 32, "speed_km_per_s": 3.7, "lifetime_ps": 140, "percent_of_heat": 3.0}, {"branch": 2, "at": "q = (0, 1/9, 1/3)", "equivalent_wavevectors": 6, "frequency_cm-1": 31, "speed_km_per_s": 3.8, "lifetime_ps": 110, "percent_of_heat": 2.6}, {"branch": 3, "at": "q = (0, 1/9, 1/3)", "equivalent_wavevectors": 6, "frequency_cm-1": 52, "speed_km_per_s": 5.9, "lifetime_ps": 46, "percent_of_heat": 2.6}, {"branch": 3, "at": "q = (1/9, 0, 1/3)", "equivalent_wavevectors": 6, "frequency_cm-1": 55, "speed_km_per_s": 6.1, "lifetime_ps": 42, "percent_of_heat": 2.5}, {"branch": 3, "at": "q = (1/9, 1/9, 1/3)", "equivalent_wavevectors": 12, "frequency_cm-1": 74, "speed_km_per_s": 5.8, "lifetime_ps": 24, "percent_of_heat": 2.0}], "heat_capacity_weighted_anharmonic_linewidth_percent_of_frequency": 0.74, "cubic_forces_at_classical_thermal_displacements_percent_of_harmonic": 17, "four_phonon_percent_of_heat_carrying_phonons_scattering": 4, "tunnelling_percent_of_conductivity": 2}, "structure": {"cell": {"a": 7.256, "c": 17.653}, "sites": [["Mg", "6c", 0, 0, 0.3759], ["Cr", "9d", 0.5, 0, 0.5], ["Ti", "3a", 0, 0, 0], ["S", "6c", 0, 0, 0.2376], ["S", "18h", 0.1523, 0.8477, 0.0893]], "relaxed_in": "r²SCAN", "starting_structure": "a calculated one from the Materials Project"}, "ground_state": {"method": "r²SCAN", "program": "dft", "energy_above_hull_meV_per_atom": 27, "magnetic_order": "ferromagnetic"}, "notes_on_the_results": {"notes": ["The conductivity would be 5% higher without four-phonon scattering, and 1% lower in the relaxation-time approximation.", "Our own correction for the longest sound waves, which phono3py's mesh samples poorly, gives 13% of the conductivity.", "The grains' walls are taken to scatter every phonon. The conductivity in grains includes 0.26 W/(m K) of tunnelling, which was calculated again with the walls' scattering added to the modes' widths. The values by axis within one grain include tunnelling.", "By the fitted force constants, the lowest optical mode at Γ is 124 cm⁻¹, with 39% of its kinetic energy on S (25% on S2 and 15% on S1), 33% on Ti and 27% on Cr; and the lowest mode of the waves that double the cell, at q = (0, 0, 3/2), is 60 cm⁻¹, moving the atoms mostly perpendicular to c, with 54% of its kinetic energy on S (37% on S2 and 17% on S1) and 43% on Cr. A mode can be low because its atoms are heavy, so these shares needn't show which atom is held most loosely. But a separate calculation by frozen waves gave 26 cm⁻¹ for the lowest mode of the waves that double the cell. So at least one of the two calculations is off there, and the conductivity may be too.", "A separate calculation of its harmonic spectrum, by frozen waves, found no imaginary mode at its own wavevectors.", "The remaining notes are on the crystal's structure and ground state.", "Without a U, the gap in r²SCAN of a compound with moments on an open d shell can be several times too narrow."]}, "run_times": {"this_property": ["Drawing of randomly displaced supercells: 2 s on 4 vCPUs (AMD EPYC).", "r²SCAN single point, 90 runs (spin-polarised): from 41 s (42 atoms, 24 k-points) to 4.8 min (70 atoms, 40 k-points) on 16 vCPUs (AMD EPYC), summing to 2.7 h.", "PBEsol+U single point, 5 runs (14 atoms, spin-polarised): from 6 s (3×3×3 k-mesh, light settings) to 19 s (5×5×5 k-mesh) on 4 vCPUs (AMD EPYC), summing to 54 s.", "PBEsol+U search for the lowest filling of the orbitals, 2 runs (14 atoms, 2×2×2 k-mesh, spin-polarised, light settings): 4 to 30 s each on 4 vCPUs (AMD EPYC).", "PBEsol+U relaxation (14 atoms, 50 k-points, spin-polarised, 5 steps): 24 s on 4 vCPUs (AMD EPYC).", "PBEsol+U single point with band energies (14 atoms, 5×5×5 k-mesh, bands at 34 k-points, spin-polarised): 10 s on 16 vCPUs (AMD EPYC).", "PBEsol+U single point with band energies, 2 runs (14 atoms, 5×5×5 k-mesh, spin-polarised): 18 s (bands at 16 k-points) and 26 s (bands at 15 k-points) on 4 vCPUs (AMD EPYC).", "PBEsol+U DFPT permittivity and Born charges with their ground state (14 atoms, 108 k-points, further k-points of its own for the field's response, spin-polarised): 1.9 min on 16 vCPUs (AMD EPYC).", "phono3py and FourPhonon, phonon Boltzmann transport with three-phonon scattering and randomly sampled four-phonon processes, after a fit of force constants to given forces (14 atoms, 729 three-phonon q-points): 5.4 min on 16 vCPUs (AMD EPYC).", "Together these used 45 vCPU-hours."]}}